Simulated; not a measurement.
{"formula": "Y2PtAs2", "space_group": "P6_3mc", "property": "Bader charges", "method": {"name": "r²SCAN, with Bader's analysis of the density", "program": "our DFT code", "known_error": "In our tests on over 100 crystals, our DFT code's and VASP's mean charges of an element differed by 0.01 e in the median, and by about 0.3 e at most, in perchlorates, where our DFT code's match a calculation with all the electrons."}, "notes": ["Sites are numbered by element in the order of the structure's list, and are given only where an element's atoms differ by 0.05 e or more.", "A Bader charge is not an oxidation state: in a salt it's usually smaller, and in an alloy it also counts how the atoms share the space.", "Our own script averages the atoms' charges, and gives any maximum of the density on a bond between two like atoms of a non-metal or metalloid to those atoms.", "Electrons between the atoms, as in an electride, count as an atom's unless the density has a maximum there.", "The values leave out spin–orbit coupling."], "values": {"mean_charges_e": {"Y": 1.83, "Pt": -1.17, "As": -1.25}, "charges_of_unlike_sites_e": {"As1": -1.79, "As2": -0.7}, "mean_basin_volumes_Å3": {"Y": 15.5, "Pt": 23.6, "As": 28.2}}, "structure": {"cell": {"a": 4.238, "c": 14.278}, "sites": [["Y", "2b", "1/3", "2/3", 0], ["Y", "2b", "1/3", "2/3", 0.2686], ["Pt", "2a", 0, 0, 0.1251], ["As", "2a", 0, 0, 0.385], ["As", "2b", "1/3", "2/3", 0.6422]], "relaxed_in": "r²SCAN", "starting_structure": "a calculated one, made by putting other elements into a structure from the Materials Project or the Crystallography Open Database and relaxing it with the learned potential PET-OMat"}, "ground_state": {"method": "r²SCAN", "program": "our DFT code", "energy_above_hull_meV_per_atom": 32, "magnetic_order": "none"}, "run_times": {"this_property": ["Our DFT code, r²SCAN single point with Bader charges (10 atoms, 576 k-points): 45 s on 4 vCPUs (AMD EPYC)."]}}